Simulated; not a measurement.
{"formula": "Cs2U3PuO12", "space_group": "R-3m", "property": "Bader charges", "method": {"name": "r²SCAN+U (U = 1 eV on uranium and 1 eV on Pu), with Bader's analysis of the density", "program": "our DFT code", "known_error": "In our tests on over 100 crystals, our DFT code's and VASP's mean charges of an element differed by 0.01 e in the median, and by about 0.3 e at most, in perchlorates, where our DFT code's match a calculation with all the electrons."}, "notes": ["A Bader charge is not an oxidation state: in a salt it's usually smaller, and in an alloy it also counts how the atoms share the space.", "Our own script averages the atoms' charges, and gives any maximum of the density on a bond between two like atoms of a non-metal or metalloid to those atoms.", "The values leave out spin–orbit coupling.", "The remaining notes are on the crystal's structure and ground state.", "In our tests on UO₂, CeO₂ and CeF₃, the gap in r²SCAN+U was about 1 to 3 eV too narrow (against the measured gaps in Chen and Kaltsoyannis, J. Phys. Chem. C 126, 11426, 2022; Lukens et al., Chemical Science, 2023; and Itoh et al., Journal of Luminescence, 2009).", "With spin–orbit coupling a gap in r²SCAN+U is usually too narrow, so it needn't be nearer the real one than the gap without.", "r²SCAN+U can choose the wrong magnetic order, or give one to a crystal that really has none."], "caution": "The crystal's structure or ground state is in some doubt; see the notes after the results.", "values": {"mean_charges_e": {"Cs": 0.93, "U": 3.06, "Pu": 2.54, "O": -1.13}, "mean_basin_volumes_Å3": {"Cs": 42.2, "U": 14.3, "Pu": 16.3, "O": 17.3}}, "structure": {"cell": {"a": 7.975, "c": 19.308}, "sites": [["Cs", "6c", 0, 0, 0.3792], ["U", "9d", 0.5, 0, 0.5], ["Pu", "3a", 0, 0, 0], ["O", "18h", 0.1268, 0.8732, 0.1862], ["O", "18h", 0.1318, 0.8682, 0.9342]], "relaxed_in": "r²SCAN+U (U = 1 eV on uranium and 1 eV on Pu)", "starting_structure": "a calculated one from the Alexandria database"}, "ground_state": {"method": "r²SCAN+U", "program": "our DFT code", "energy_above_hull_meV_per_atom": 32, "magnetic_order": "ferromagnetic", "kind_of_order_is_decided_in_this_method": false}, "notes_on_the_results": {"notes": ["The remaining notes are on the crystal's structure and ground state.", "The ground state's moments on plutonium are the spins alone, without the orbital moments that spin–orbit coupling brings. The real moments on plutonium, and their order, may be quite different, or they may vanish.", "The magnetic order is undecided, since the lowest states are too close to rank with confidence. The spins lie 7.9 Å or more apart and hardly couple, so they would be paramagnetic at all but the lowest temperatures."]}, "run_times": {"this_property": ["Our DFT code, r²SCAN+U single point with Bader charges (18 atoms, 128 k-points, spin-polarised): 40 s on 16 vCPUs (Intel Xeon)."]}}